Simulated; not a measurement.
{"material": "Pb(111) on SnO₂(100) (rutile structure)", "family": "metal films on oxides and halides", "design": {"metal": "Pb(111)", "substrate": "SnO2(100)"}, "interface": "Pb(111) on SnO₂(100) (rutile structure)", "metal_structure": "fcc", "model": "A clean film on a clean face, at 0 K. It is strained to a common cell with at least six of its atoms to a layer, and never to a smaller one or a multiple of that, even where the two lattices match, so it usually meets the face at many different sites. The work of adhesion is the work to part them, or twice the metal's surface energy if that is less. The contact angle follows from it by the Young–Dupré equation.", "method": "r²SCAN+rVV10 with PAW at 450 eV, in the DFT code. The learned potential PET-MAD searched for the face's reconstruction and the film's placing, and DFT relaxed the lowest that it found, with the ceramic's lower half held and the film's outer layers rigid. There is no dipole correction. Each material's crystal and surface energy, and an insulator's band edges, were calculated once beforehand, and aren't among this design's timed runs.", "check_against_measurements": {"summary": "The work of adhesion was compared with published wetting, mostly read at second hand (Harding 1970, Ogino 1973, Li 1992, Gladkikh 2015, and others). Nearly all is of liquid drops, whose works were divided by 0.78, the median ratio of the liquids' measured tensions to the calculated surface energies. On 46 pairs, changes were 0.73 J/m² off, against 0.84 for predicting none, but changes of substrate alone were no better than predicting none, and Fe, Co and Ni on silica came out about 1 J/m² too low. So the least change is supported only for a change of metal. A single contact angle, fitted to all pairs, does better, at 0.60. Pairs that reacted in the laboratory were left out, though some are allowed here, such as Ti on MgO. The angle was not scored, and the height and the barrier are unchecked. Three pairs that were found later, on Y₂O₃ and BaTiO₃, were missed by 0.4 to 0.6 J/m², and leave those figures nearly as they are. Only 16 of the listed crystals were compared, so the rest are unchecked, as are films of Sb, Bi and compounds.", "properties": {"work of adhesion": {"bar": "missed, with an error in a change of 0.73 J/m² where at most 0.45 was allowed, and 73% of signs right where 80% were needed", "least_change_taken_as_resolved": "0.8 J/m²"}}, "failed": {"a work of adhesion's change between two substrates": "an error in a change of 0.68 J/m², against a bar of 0.45 and 0.60 for predicting no change"}}, "warnings": ["A barrier below about 1 eV may be no barrier at all, since r²SCAN's Fermi level stops near its own conduction edge, which lies up to 0.8 eV below HSE06's."], "caution": "Some of these results are doubtful; see the notes after them.", "work_of_adhesion_J_per_m2": 0.68, "work_to_part_J_per_m2": 0.68, "work_to_part_before_sides_relax_J_per_m2": 0.8, "work_to_part_by_PET_MAD_J_per_m2": 0.5, "given_back_as_sides_relax_J_per_m2": {"film": 0.05, "ceramic": 0.07}, "contact_angle_degrees": 62, "metal_surface_energy_J_per_m2": 0.47, "ceramic_surface_energy_mean_of_both_faces_J_per_m2": 1.69, "first_layer_above_highest_ceramic_atom_angstrom": 2.3, "first_layer_to_nearest_ceramic_atom": {"Pb–O": {"least_angstrom": 2.44, "mean_angstrom": 2.83, "film_atoms": 11, "film_atoms_near_the_least": 7, "near_means_within_angstrom": 0.35}, "Pb–Sn": {"least_angstrom": 3.58, "mean_angstrom": 3.82, "film_atoms": 11, "film_atoms_near_the_least": 8, "near_means_within_angstrom": 0.35}}, "in_the_top_angstrom_of_a_cell_of_the_bare_face": "1 O", "area_angstrom2": 121.4, "film_principal_strains": [0.0468, -0.0079], "angle_as_laid_between_film_shortest_in_plane_bond_and_face_shortest_repeat_degrees": 13.9, "k_mesh": [3, 2, 1], "electron_barrier_with_HSE06_edges_eV": -0.77, "ceramic_HSE06_gap_on_its_mesh_eV": 2.92, "barrier_range_over_the_middle_atoms_eV": 0.26, "barrier_definition": "The bulk's HSE06 conduction edge, lined up on the electrostatic potential at the slab's middle atoms, less the slab's r²SCAN+rVV10 Fermi level. The range is the span of those atoms' line-ups. That span is between single sites of a thin, relaxed slab, and isn't the mean's error. In 173 test designs the innermost atoms alone moved the mean by at most about 0.25 eV.", "bulk_HSE06_and_r2SCAN_edges_seconds_on_16_CPUs": 33, "structure_relaxed_by_PET_MAD": {"cell_angstrom": [[-9.492, 0.0, 0.0], [0.0, -12.79, 0.0], [0.0, 0.0, 31.506]], "elements": ["O", "O", "O", "O", "O", "O", "O", "O", "Sn", "Sn", "Sn", "Sn", "Sn", "Sn", "Sn", "Sn", "O", "O", "O", "O", "O", "O", "O", "O", "O", "O", "O", "O", "O", "O", "O", "O", "Sn", "Sn", "Sn", "Sn", "Sn", "Sn", "Sn", "Sn", "O", "O", "O", "O", "O", "O", "O", "O", "O", "O", "O", "O", "O", "O", "O", "O", "Sn", "Sn", "Sn", "Sn", "Sn", "Sn", "Sn", "Sn", "O", "O", "O", "O", "O", "O", "O", "O", "O", "O", "O", "O", "O", "O", "O", "O", "Sn", "Sn", "Sn", "Sn", "Sn", "Sn", "Sn", "Sn", "O", "O", "O", "O", "O", "O", "O", "O", "Pb", "Pb", "Pb", "Pb", "Pb", "Pb", "Pb", "Pb", "Pb", "Pb", "Pb", "Pb", "Pb", "Pb", "Pb", "Pb", "Pb", "Pb", "Pb", "Pb", "Pb", "Pb", "Pb", "Pb", "Pb", "Pb", "Pb", "Pb", "Pb", "Pb", "Pb", "Pb", "Pb", "Pb", "Pb", "Pb", "Pb", "Pb", "Pb", "Pb", "Pb", "Pb", "Pb", "Pb"], "positions_angstrom": [[-4.074, -7.993, 5.5], [-8.82, -7.993, 5.5], [-4.074, -4.796, 5.5], [-8.82, -4.796, 5.5], [-4.074, -1.598, 5.5], [-8.82, -1.598, 5.5], [-4.074, -11.191, 5.5], [-8.82, -11.191, 5.5], [-9.429, -9.592, 6.531], [-4.683, -9.592, 6.531], [-9.429, -6.394, 6.531], [-4.683, -6.394, 6.531], [-9.429, -3.197, 6.531], [-4.683, -3.197, 6.531], [-9.429, -12.789, 6.531], [-4.683, -12.789, 6.531], [-1.045, -7.993, 7.392], [-5.791, -7.993, 7.392], [-1.045, -4.796, 7.392], [-5.791, -4.796, 7.392], [-1.045, -1.598, 7.392], [-5.791, -1.598, 7.392], [-1.045, -11.191, 7.392], [-5.791, -11.191, 7.392], [-3.343, -9.592, 8.046], [-8.089, -9.592, 8.046], [-3.343, -6.395, 8.046], [-8.089, -6.395, 8.046], [-3.343, -3.197, 8.046], [-8.089, -3.197, 8.046], [-3.343, 0.0, 8.046], [-8.089, 0.0, 8.046], [-2.374, -7.994, 8.936], [-7.12, -7.994, 8.936], [-2.374, -4.796, 8.936], [-7.12, -4.796, 8.936], [-2.374, -1.599, 8.936], [-7.12, -1.599, 8.936], [-2.374, -11.191, 8.936], [-7.12, -11.191, 8.936], [-1.451, -9.592, 9.857], [-6.197, -9.592, 9.857], [-1.451, -6.395, 9.857], [-6.197, -6.395, 9.857], [-1.451, -3.197, 9.857], [-6.197, -3.197, 9.857], [-1.451, 0.0, 9.857], [-6.197, 0.0, 9.857], [-3.788, -7.992, 10.47], [-8.53, -7.993, 10.478], [-3.787, -4.795, 10.466], [-8.535, -4.798, 10.468], [-3.79, -1.597, 10.461], [-8.537, -1.596, 10.469], [-3.791, -11.188, 10.465], [-8.534, -11.19, 10.476], [-0.013, -9.592, 11.311], [-4.762, -9.594, 11.302], [-0.011, -6.393, 11.31], [-4.761, -6.395, 11.3], [-0.018, -3.197, 11.303], [-4.758, -3.196, 11.298], [-0.02, -0.001, 11.308], [-4.758, -0.0, 11.3], [-0.95, -7.989, 12.273], [-5.704, -7.997, 12.26], [-0.959, -4.796, 12.261], [-5.7, -4.795, 12.254], [-0.96, -1.596, 12.27], [-5.702, -1.601, 12.253], [-0.952, -11.186, 12.28], [-5.704, -11.197, 12.262], [-3.437, -9.583, 12.886], [-8.181, -9.6, 12.913], [-3.444, -6.378, 12.892], [-8.18, -6.398, 12.917], [-3.448, -3.18, 12.894], [-8.186, -3.214, 12.882], [-3.438, 0.008, 12.884], [-8.191, -0.018, 12.901], [-2.369, -7.967, 13.699], [-7.085, -8.007, 13.721], [-2.362, -4.764, 13.702], [-7.084, -4.807, 13.709], [-2.359, -1.579, 13.72], [-7.104, -1.63, 13.688], [-2.366, -11.175, 13.715], [-7.104, -11.217, 13.704], [-1.851, -9.556, 14.876], [-6.503, -9.631, 14.843], [-1.83, -6.361, 14.86], [-6.476, -6.412, 14.839], [-1.809, -3.177, 14.858], [-6.568, -3.214, 14.862], [-1.849, 0.025, 14.884], [-6.539, -0.042, 14.844], [-9.221, -11.347, 17.466], [-15.282, -9.981, 17.278], [-11.84, -9.103, 17.39], [-10.145, -14.905, 17.409], [-6.49, -13.407, 17.348], [-12.625, -12.5, 17.427], [-11.023, -18.443, 17.371], [-7.463, -16.925, 17.48], [-13.541, -16.002, 17.438], [-8.457, -20.625, 17.538], [-14.673, -19.379, 17.166], [-11.268, -11.022, 20.205], [-7.811, -9.851, 20.162], [-13.894, -8.63, 20.208], [-12.132, -14.519, 20.167], [-8.685, -13.328, 20.143], [-14.682, -12.109, 20.232], [-13.052, -18.011, 20.144], [-9.575, -16.828, 20.197], [-15.551, -15.61, 20.191], [-10.436, -20.314, 20.246], [-6.958, -19.12, 20.131], [-13.344, -10.748, 23.146], [-9.892, -9.585, 23.146], [-6.44, -8.422, 23.146], [-14.206, -14.236, 23.146], [-10.755, -13.073, 23.146], [-7.303, -11.91, 23.146], [-15.069, -17.724, 23.146], [-11.618, -16.561, 23.146], [-8.166, -15.398, 23.146], [-12.481, -20.049, 23.146], [-9.029, -18.886, 23.146], [-9.317, -11.523, 26.006], [-15.357, -10.36, 26.006], [-11.905, -9.197, 26.006], [-10.18, -15.011, 26.006], [-6.728, -13.848, 26.006], [-12.768, -12.685, 26.006], [-11.042, -18.499, 26.006], [-7.591, -17.336, 26.006], [-13.631, -16.174, 26.006], [-8.454, -20.824, 26.006], [-14.494, -19.662, 26.006]]}, "structure_relaxed_by_DFT": {"cell_angstrom": [[-9.492, 0.0, 0.0], [0.0, -12.79, 0.0], [0.0, 0.0, 31.506]], "elements": ["O", "O", "O", "O", "O", "O", "O", "O", "Sn", "Sn", "Sn", "Sn", "Sn", "Sn", "Sn", "Sn", "O", "O", "O", "O", "O", "O", "O", "O", "O", "O", "O", "O", "O", "O", "O", "O", "Sn", "Sn", "Sn", "Sn", "Sn", "Sn", "Sn", "Sn", "O", "O", "O", "O", "O", "O", "O", "O", "O", "O", "O", "O", "O", "O", "O", "O", "Sn", "Sn", "Sn", "Sn", "Sn", "Sn", "Sn", "Sn", "O", "O", "O", "O", "O", "O", "O", "O", "O", "O", "O", "O", "O", "O", "O", "O", "Sn", "Sn", "Sn", "Sn", "Sn", "Sn", "Sn", "Sn", "O", "O", "O", "O", "O", "O", "O", "O", "Pb", "Pb", "Pb", "Pb", "Pb", "Pb", "Pb", "Pb", "Pb", "Pb", "Pb", "Pb", "Pb", "Pb", "Pb", "Pb", "Pb", "Pb", "Pb", "Pb", "Pb", "Pb", "Pb", "Pb", "Pb", "Pb", "Pb", "Pb", "Pb", "Pb", "Pb", "Pb", "Pb", "Pb", "Pb", "Pb", "Pb", "Pb", "Pb", "Pb", "Pb", "Pb", "Pb", "Pb"], "positions_angstrom": [[-4.074, -7.993, 5.5], [-8.82, -7.993, 5.5], [-4.074, -4.796, 5.5], [-8.82, -4.796, 5.5], [-4.074, -1.598, 5.5], [-8.82, -1.598, 5.5], [-4.074, -11.191, 5.5], [-8.82, -11.191, 5.5], [-9.429, -9.592, 6.531], [-4.683, -9.592, 6.531], [-9.429, -6.394, 6.531], [-4.683, -6.394, 6.531], [-9.429, -3.197, 6.531], [-4.683, -3.197, 6.531], [-9.429, -12.789, 6.531], [-4.683, -12.789, 6.531], [-1.045, -7.993, 7.392], [-5.791, -7.993, 7.392], [-1.045, -4.796, 7.392], [-5.791, -4.796, 7.392], [-1.045, -1.598, 7.392], [-5.791, -1.598, 7.392], [-1.045, -11.191, 7.392], [-5.791, -11.191, 7.392], [-3.343, -9.592, 8.046], [-8.089, -9.592, 8.046], [-3.343, -6.395, 8.046], [-8.089, -6.395, 8.046], [-3.343, -3.197, 8.046], [-8.089, -3.197, 8.046], [-3.343, 0.0, 8.046], [-8.089, 0.0, 8.046], [-2.374, -7.994, 8.936], [-7.12, -7.994, 8.936], [-2.374, -4.796, 8.936], [-7.12, -4.796, 8.936], [-2.374, -1.599, 8.936], [-7.12, -1.599, 8.936], [-2.374, -11.191, 8.936], [-7.12, -11.191, 8.936], [-1.451, -9.592, 9.857], [-6.197, -9.592, 9.857], [-1.451, -6.395, 9.857], [-6.197, -6.395, 9.857], [-1.451, -3.197, 9.857], [-6.197, -3.197, 9.857], [-1.451, 0.0, 9.857], [-6.197, 0.0, 9.857], [-3.804, -7.996, 10.433], [-8.546, -7.992, 10.44], [-3.8, -4.8, 10.427], [-8.548, -4.798, 10.431], [-3.8, -1.598, 10.423], [-8.55, -1.599, 10.427], [-3.804, -11.186, 10.427], [-8.548, -11.189, 10.435], [-0.007, -9.59, 11.326], [-4.762, -9.592, 11.324], [-0.004, -6.392, 11.328], [-4.757, -6.4, 11.319], [-0.01, -3.197, 11.312], [-4.748, -3.2, 11.303], [-0.011, 0.001, 11.312], [-4.752, 0.002, 11.305], [-0.974, -7.986, 12.24], [-5.734, -7.996, 12.233], [-0.982, -4.789, 12.226], [-5.723, -4.792, 12.209], [-0.982, -1.593, 12.221], [-5.722, -1.603, 12.201], [-0.975, -11.19, 12.237], [-5.733, -11.202, 12.218], [-3.437, -9.582, 12.898], [-8.183, -9.607, 12.919], [-3.436, -6.37, 12.897], [-8.178, -6.393, 12.927], [-3.444, -3.176, 12.894], [-8.187, -3.213, 12.888], [-3.439, 0.013, 12.881], [-8.19, -0.028, 12.892], [-2.35, -7.963, 13.717], [-7.085, -8.009, 13.749], [-2.344, -4.756, 13.713], [-7.063, -4.806, 13.711], [-2.35, -1.572, 13.702], [-7.083, -1.633, 13.678], [-2.348, -11.175, 13.718], [-7.098, -11.225, 13.706], [-1.712, -9.566, 14.814], [-6.367, -9.65, 14.775], [-1.712, -6.345, 14.816], [-6.332, -6.4, 14.775], [-1.698, -3.145, 14.808], [-6.421, -3.204, 14.785], [-1.756, 0.017, 14.838], [-6.432, -0.051, 14.776], [-9.169, -11.286, 17.158], [-15.129, -10.016, 17.075], [-11.82, -9.066, 17.215], [-10.08, -14.903, 17.059], [-6.541, -13.482, 17.193], [-12.713, -12.482, 17.181], [-10.85, -18.342, 17.2], [-7.524, -16.991, 17.207], [-13.626, -15.991, 17.11], [-8.44, -20.671, 17.158], [-14.514, -19.384, 16.922], [-11.294, -11.062, 19.914], [-7.809, -9.828, 19.857], [-13.898, -8.632, 20.033], [-12.137, -14.563, 19.834], [-8.707, -13.257, 19.915], [-14.745, -12.178, 20.036], [-13.036, -18.005, 19.905], [-9.528, -16.74, 19.997], [-15.587, -15.686, 19.923], [-10.409, -20.29, 19.977], [-6.968, -19.19, 19.8], [-13.33, -10.765, 22.752], [-9.878, -9.603, 22.752], [-6.426, -8.44, 22.752], [-14.192, -14.254, 22.752], [-10.741, -13.091, 22.752], [-7.289, -11.928, 22.752], [-15.055, -17.742, 22.752], [-11.604, -16.579, 22.752], [-8.152, -15.416, 22.752], [-12.467, -20.067, 22.752], [-9.015, -18.904, 22.752], [-9.303, -11.54, 25.613], [-15.343, -10.378, 25.613], [-11.891, -9.215, 25.613], [-10.166, -15.029, 25.613], [-6.714, -13.866, 25.613], [-12.754, -12.703, 25.613], [-11.028, -18.517, 25.613], [-7.577, -17.354, 25.613], [-13.617, -16.191, 25.613], [-8.44, -20.842, 25.613], [-14.48, -19.68, 25.613]]}, "notes_on_the_results": {"known_limit": "The size of a negative barrier is unsure. Such a value says only that this method finds no barrier, with r²SCAN+rVV10's Fermi level above even HSE06's bulk conduction edge. Electrons can then enter the ceramic and bend its bands over 1 to 3 nm, so the value depends on the depth at which it's read, which here is the middle of a thin slab. On TiO₂ and titanates, and less so on NaTaO₃ and WO₃, a negative value may come more from the line-up than from bending, as it depends on which atoms place the edge. Which atoms place the edge correctly wasn't established."}, "run_times": ["search of a film's placings with PET-MAD (140 atoms): 75 s on 16 vCPUs (AMD EPYC).", "r²SCAN+rVV10 relaxation of a slab, 5 runs (44 to 140 atoms): 46 to 448 s each on 16 vCPUs (AMD EPYC, Intel Xeon).", "r²SCAN+rVV10 levels of a slab (140 atoms): 98 s on 16 vCPUs (AMD EPYC)."]}